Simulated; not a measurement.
{"formula": "RhCu5Au4", "space_group": "P4/mmm", "property": "relaxed structure and formation energy", "method": {"name": "r²SCAN", "program": "our DFT code", "known_error": "On alloys and other crystals with few anions or none in our tests, it missed measured formation enthalpies by 0.05 eV per atom and volumes by 1.5% on average. Its competing phases and elements may have used any of our builds. Put on one zero, their energies agreed within 0.13 meV per atom in nine of ten, but about one magnetic run in fifty ended in another state."}, "notes": ["DFT took every step of the relaxation. No distortion of lower symmetry was looked for, except any that an order of spins or orbitals brings, so the crystal may be unstable against one.", "The values with spin–orbit coupling rest on a further run, with no atom moved and the spins started along c. All the others leave it out. In our tests on six compounds, our DFT code and VASP differed by 0.01 eV per atom on average in the coupling's effect on the formation energy.", "The hull is built from a list of measured and predicted phases of these elements, in the same method. Most of those were relaxed by a learned potential and then loosely by DFT, which in a few left the potential's cell as it was.", "In our tests the cohesive energies of 22 transition metals missed by 0.4 eV per atom on average, and a compound carries its elements' errors in proportion.", "The states at the Fermi level are averaged over about 0.1 eV.", "A label such as Cu1 counts that element's sites, in the structure's order.", "The formation energy is relative to fcc Rh, fcc Cu and fcc Au.", "Our list of phases has no other structure of this formula, so none was compared.", "The magnetic orders were compared without spin–orbit coupling, which is strong on Rh, and can change which is lowest.", "r²SCAN can give a metal moments that are too large, or that the real one lacks, and can choose the wrong order."], "caution": "Some of these results are doubtful; see the notes after them.", "values": {"formation_energy_eV_per_atom": -0.018, "energy_above_hull_meV_per_atom": 29, "cohesive_energy_eV_per_atom": 3.88, "band_gap_eV": 0.0, "states_at_fermi_level_per_eV_per_atom": 0.46, "unenhanced_sommerfeld_coefficient_mJ_per_K2_per_mol_of_atoms": 1.08, "density_g_per_cm3": 14.17, "volume_Å3_per_atom": 14.17, "magnetic_order": "antiferromagnetic", "kind_of_order_is_decided_in_this_method": false, "net_moment_μB_per_formula_unit": 0.0, "formation_energy_with_spin_orbit_eV_per_atom": -0.03, "band_gap_with_spin_orbit_eV": 0.0, "states_at_fermi_level_with_spin_orbit_per_eV_per_atom": 0.47, "dimensions_of_bonding": 3, "is_polar": false, "nearest_neighbours_Å": {"Rh–Cu": 2.58, "Cu–Au": 2.69}, "neighbours": {"Rh": "8 Cu at 2.58 Å and 4 Rh at 2.83 Å [cuboctahedron]", "Cu1": "8 Au at 2.70 Å and 4 Cu at 2.83 Å [cuboctahedron]", "Cu2": "4 Rh at 2.58 Å, 4 Au at 2.69 Å and 4 Cu at 2.83 Å", "Cu3": "8 Au at 2.70 Å and 4 Cu at 2.83 Å [cuboctahedron]", "Au1": "8 Cu (4 at 2.69 and 4 at 2.70 Å) and 4 Au at 2.83 Å [cuboctahedron]", "Au2": "8 Cu at 2.70 Å and 4 Au at 2.83 Å [cuboctahedron]"}, "shortest_distances_of_other_pairs_Å": {"Rh–Au": 3.43}, "lowest_mixture_of_other_formulas": [{"formula": "CuAu", "space_group": "P4/mmm", "share_of_atoms": 0.7, "formation_energy_eV_per_atom": -0.055, "structure_is_from": "the Materials Project"}, {"formula": "Cu3Au", "space_group": "Pm-3m", "share_of_atoms": 0.2, "formation_energy_eV_per_atom": -0.041, "structure_is_from": "the Materials Project"}, {"formula": "Rh", "share_of_atoms": 0.1}], "energy_above_that_mixture_meV_per_atom": 29}, "structure": {"cell": {"a": 2.826, "c": 17.736}, "sites": [["Rh", "1a", 0, 0, 0], ["Cu", "1d", 0.5, 0.5, 0.5], ["Cu", "2h", 0.5, 0.5, 0.0916], ["Cu", "2h", 0.5, 0.5, 0.2953], ["Au", "2g", 0, 0, 0.1932], ["Au", "2g", 0, 0, 0.3978]], "relaxed_in": "r²SCAN", "before_relaxation": {"source": "a calculated one from the Alexandria database", "space_group": "P4/mmm", "cell": {"a": 3.021, "c": 16.078}, "sites": [["Rh", "1a", 0, 0, 0], ["Cu", "1d", 0.5, 0.5, 0.5], ["Cu", "2h", 0.5, 0.5, 0.091], ["Cu", "2h", 0.5, 0.5, 0.2947], ["Au", "2g", 0, 0, 0.1921], ["Au", "2g", 0, 0, 0.3969]]}}, "notes_on_the_results": {"notes": ["The magnetic order is undecided, since the lowest states are too close to rank with confidence."]}, "run_times": {"relaxation_and_ground_state": ["The learned potential PET-MAD, first guess at the structure, which DFT may not use (10 atoms): 11 s on 4 vCPUs (Intel Xeon).", "Our DFT code, r²SCAN single point, 11 runs (10 atoms): from 10 s (256 k-points, light settings) to 42 s (576 k-points, spin-polarised) on 4 vCPUs (AMD EPYC), summing to 3.7 min.", "Our DFT code, r²SCAN single point, 12 runs (spin-polarised): from 15 s (20 atoms, 128 k-points, light settings) to 65 s (40 atoms, 72 k-points, light settings) on 16 vCPUs, summing to 5.1 min.", "Our DFT code, r²SCAN relaxation, 7 runs (spin-polarised): from 15 s (10 atoms, 288 k-points, 5 steps) to 56 s (20 atoms, 288 k-points, 5 steps) on 16 vCPUs (AMD EPYC), summing to 3.6 min.", "Our DFT code, r²SCAN relaxation, 3 runs (10 atoms, 98 k-points, spin-polarised): from 16 s (2 steps) to 37 s (8 steps) on 4 vCPUs (AMD EPYC), summing to 87 s.", "Our DFT code, r²SCAN single point, 6 runs (spin-polarised, light settings): from 32 s (20 atoms, 128 k-points) to 1.8 min (40 atoms, 72 k-points) on 16 vCPUs, summing to 7.6 min.", "Our DFT code, r²SCAN single point (20 atoms, 121 k-points, spin-polarised, light settings): 2.9 min on 4 vCPUs (AMD EPYC).", "Our DFT code, r²SCAN single point with band energies (20 atoms, 288 k-points, bands at 128 k-points, spin-polarised): 64 s on 16 vCPUs (AMD EPYC).", "Our DFT code, r²SCAN single point with density of states (20 atoms, 100 k-points, 800-point k-mesh for the density of states, spin-polarised): 49 s on 16 vCPUs (AMD EPYC).", "Our DFT code, r²SCAN+SOC single point with density of states (20 atoms, 100 k-points, 800-point k-mesh for the density of states): 3.2 min on 16 vCPUs (AMD EPYC).", "Together these used 6.2 vCPU-hours."]}}